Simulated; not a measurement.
{"formula": "K3Fe(CN)6", "space_group": "P2_1/c", "property": "relaxed structure and formation energy", "method": {"name": "r²SCAN", "program": "dft", "known_error": "On compounds other than oxides and halides in our tests, it missed measured formation enthalpies by 0.06 eV per atom and volumes by 1.6% on average. Its competing phases and elements may have used one too. Put on one zero, their energies agreed within 0.13 meV per atom in nine of ten, but about one magnetic run in fifty ended in another state."}, "notes": ["The hull is built from a list of measured and predicted phases of these elements, in the same method. Most of those were relaxed by a learned potential and then loosely by DFT, which in a few left the potential's cell as it was.", "In our tests the cohesive energies of 22 transition metals missed by 0.4 eV per atom on average, and a compound carries its elements' errors in proportion.", "A label such as K1 counts that element's sites, in the structure's order.", "r²SCAN can choose the wrong magnetic order, or give one to a crystal that really has none."], "caution": "Some of these results are doubtful; see the notes after them.", "structure": {"cell": {"a": 7.063, "b": 10.373, "c": 8.297, "beta": 106.69}, "sites": [["K", "2a", 0, 0, 0], ["K", "4e", 0.4982, 0.2307, 0.8791], ["Fe", "2c", 0, 0, 0.5], ["C", "4e", 0.1209, 0.1665, 0.5342], ["C", "4e", 0.1875, 0.5511, 0.2065], ["C", "4e", 0.185, 0.5578, 0.8858], ["N", "4e", 0.2006, 0.234, 0.0561], ["N", "4e", 0.2984, 0.5814, 0.3341], ["N", "4e", 0.2956, 0.5921, 0.8141]], "relaxed_in": "r²SCAN", "before_relaxation": {"source": "a measured one from the Crystallography Open Database", "space_group": "P2_1/c", "cell": {"a": 7.047, "b": 10.4, "c": 8.384, "beta": 107.29}, "sites": [["K", "2a", 0, 0, 0], ["K", "4e", 0.4975, 0.2299, 0.8747], ["Fe", "2c", 0, 0, 0.5], ["C", "4e", 0.1205, 0.1683, 0.5288], ["C", "4e", 0.1875, 0.5524, 0.2102], ["C", "4e", 0.1887, 0.5554, 0.8855], ["N", "4e", 0.1996, 0.2335, 0.0485], ["N", "4e", 0.2962, 0.5826, 0.3361], ["N", "4e", 0.2974, 0.5881, 0.8154]]}}, "values": {"formation_energy_eV_per_atom": -0.183, "energy_above_hull_meV_per_atom": 118, "cohesive_energy_eV_per_atom": 5.29, "band_gap_eV": 0.92, "gap_is_direct": true, "least_direct_gap_eV": 0.92, "density_g_per_cm3": 1.88, "volume_Å3_per_atom": 18.2, "magnetic_order": "ferromagnetic", "kind_of_order_is_decided_in_this_method": false, "net_moment_μB_per_formula_unit": 1.0, "dimensions_of_bonding": 3, "is_polar": false, "nearest_neighbours_Å": {"C–N": 1.16, "Fe–C": 1.91, "K–N": 2.78}, "neighbours": {"K1": "6 N (2 at 2.78, 2 at 2.95 and 2 at 2.99 Å) and 4 C (2 at 3.13 and 2 at 3.15 Å) [2 more C at 3.56 Å]", "K2": "7 N at 2.85 to 3.51 Å [1 more N at 3.99 Å]", "Fe": "6 C (4 at 1.91 and 2 at 1.92 Å) [FeC₆ octahedron]", "C1": "1 N at 1.16 Å and 1 Fe at 1.91 Å (N–C–Fe 178°)", "C2 and C3": "1 N at 1.16 Å, 1 Fe at 1.91 to 1.92 Å (N–C–Fe 178 to 179°) and 1 K at 3.13 to 3.15 Å", "N1 and N3": "1 C at 1.16 Å and 3 K at 2.78 to 3.14 Å", "N2": "1 C at 1.16 Å and 4 K at 2.86 to 3.51 Å"}, "lowest_mixture_of_other_formulas": [{"formula": "KC2N3", "space_group": "P2_1/c", "share_of_atoms": 0.375, "formation_energy_eV_per_atom": -0.256, "structure_is_from": "the Materials Project"}, {"formula": "K2CN2", "space_group": "C2/m", "share_of_atoms": 0.312, "formation_energy_eV_per_atom": -0.598, "structure_is_from": "the Materials Project"}, {"formula": "C", "share_of_atoms": 0.188}, {"formula": "FeN", "space_group": "F-43m", "share_of_atoms": 0.125, "formation_energy_eV_per_atom": -0.15, "structure_is_from": "the Materials Project"}], "energy_above_that_mixture_meV_per_atom": 118}, "measured": ["Measured at an unlisted temperature: a = 7.047 Å, b = 10.400 Å, c = 8.384 Å and β = 107.29° (Figgis et al., Australian Journal of Chemistry 31, 1195, 1978; COD 1529925). The relaxed volume is 0.8% smaller. In the measured cell, the relaxed fractional coordinates put every atom within 0.07 Å of its measured place.", "Measured: density 1.85 g/cm³ (monoclinic, 298 K).", "Measured: density 1.89 g/cm³ (monoclinic).", "Measured: density 1.85 g/cm³ (monoclinic).", "Measured on K3Fe(CN)6 (phase not stated): formation enthalpy -249.8 kJ/mol (298 K).", "Measured: volume 18.33 Å³/atom (diffraction)."], "notes_on_the_results": {"notes": ["DFT reaches this structure both by itself and after a learned potential has taken the relaxation's first steps. No distortion of lower symmetry was looked for, except any that an order of spins or orbitals brings, so the crystal may be unstable against one.", "The lowest orders that were compared lie within 1 meV per magnetic atom of each other, so in this method the crystal would order only below about 10 K, if at all, unless other pairs of spins couple more strongly.", "The formation energy is relative to bcc K, ferromagnetic bcc Fe, graphite and N₂ molecules.", "Another structure of this formula, a measured one (COD 1529926) in space group Pbcn, lies 1 meV per atom above the crystal, which counts as a tie, and has nearly the same volume.", "The relaxed crystal is itself among the listed phases, one from the Materials Project, and the Materials Project or the COD lists a sample in its space group.", "The magnetic order is undecided, since the lowest states are too close to rank with confidence.", "The band gap is direct, at the zone-boundary point k = (0.5, 0, 0). Both edges of the gap belong to the minority spin. The valence bands are as high at the zone-boundary point k = (0.5, 0.5, −0.5), to within 0.01 eV. Here k is in the reciprocal axes of the conventional cell.", "Without a U, the gap in r²SCAN of a compound with moments on an open d shell can be several times too narrow."]}, "run_times": {"relaxation_and_ground_state": ["The learned potential PET-OMat, first guess at the structure, which DFT may not use (32 atoms): 13 s on 4 vCPUs (Intel Xeon).", "r²SCAN single point, 14 runs: from 10 s (32 atoms, 40 k-points, light settings) to 48 s (64 atoms, 20 k-points, spin-polarised, light settings) on 16 vCPUs (AMD EPYC), summing to 7.2 min.", "r²SCAN relaxation, 2 runs (32 atoms, spin-polarised): 32 s (20 k-points, 5 steps) and 66 s (40 k-points, 7 steps) on 16 vCPUs (AMD EPYC).", "r²SCAN single point with band energies, 2 runs (32 atoms, 72 k-points, spin-polarised): 51 s (bands at 41 k-points) and 60 s (bands at 110 k-points) on 16 vCPUs (AMD EPYC).", "Together these used 2.9 vCPU-hours."]}}